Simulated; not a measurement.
{"formula": "BaSb2P", "space_group": "C2/m", "property": "band gap", "method": {"name": "HSE06, without phonons or spin–orbit coupling, but for the values that name the coupling", "program": "dft", "known_error": "In our tests on 27 semiconductors to which it gave under 1 eV, HSE06 missed the measured gap by 0.2 eV on average."}, "notes": ["HSE06's band edges were sought on its k-mesh, at points where the ground state's bands lie at or near their edges, and where its own levels pointed to a narrower gap. So a place that symmetry doesn't fix is usually taken from those bands, and is only rough.", "The change that spin–orbit coupling makes to the gap is from HSE06 made self-consistent with it.", "Coordinates of k are in the reciprocal axes of the conventional cell."], "values": {"band_gap_eV": 0.26, "gap_type": "indirect", "valence_top_at": "near k = (0.02, 0, 0.36)", "conduction_bottom_at": "near k = (0.17, 0, −0.03)", "least_direct_gap_eV": 0.81, "least_direct_gap_at": "Γ", "band_gap_with_spin_orbit_eV": 0.26, "least_direct_gap_with_spin_orbit_eV": 0.79}, "structure": {"cell": {"a": 12.287, "b": 8.554, "c": 5.314, "beta": 113.68}, "sites": [["Ba", "4i", 0.1741, 0, 0.3378], ["Sb", "8j", 0.1016, 0.26, 0.7532], ["P", "4i", 0.4063, 0, 0.972]], "relaxed_in": "r²SCAN+rVV10", "starting_structure": "a calculated one from the Open Quantum Materials Database"}, "ground_state": {"method": "r²SCAN+rVV10", "program": "dft", "energy_above_hull_meV_per_atom": 100, "band_gap_eV": 0.05, "band_gap_with_spin_orbit_eV": 0.05, "magnetic_order": "none"}, "run_times": {"this_property": ["HSE06 single point with band energies, 4 runs (8 atoms): from 13 s (18 k-points, bands at 2 k-points) to 40 s (75 k-points, bands at 7 k-points) on 16 vCPUs (Intel Xeon), summing to 2.0 min.", "HSE06+SOC single point with band energies (8 atoms, 18 k-points, bands at 2 k-points): 2.1 min on 16 vCPUs (Intel Xeon).", "Together these used 66 vCPU-minutes."]}}